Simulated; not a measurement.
{"material": "β-Al₁.₂₅In₀.₂₅Ga₀.₅O₃/β-AlGaO₃ on β-Al₁.₂₅In₀.₂₅Ga₀.₅O₃(010)", "family": "junctions of β-Ga₂O₃'s alloys", "design": {"substrate": "beta-Al1.25In0.25Ga0.5O3", "face": "010", "first": "beta-Al1.25In0.25Ga0.5O3", "second": "beta-AlGaO3"}, "junction": "β-Al₁.₂₅In₀.₂₅Ga₀.₅O₃/β-AlGaO₃ on β-Al₁.₂₅In₀.₂₅Ga₀.₅O₃(010)", "structure": "β-gallia", "substrate": "β-Al₁.₂₅In₀.₂₅Ga₀.₅O₃", "face": "(010)", "method": {"program": "dft", "version": "0.2.0 for most permittivities and relaxations of superlattices", "settings": "PAW at 520 eV. Each layer is relaxed in r²SCAN as a strained bulk crystal. Its band edges are those of a dielectric-dependent hybrid, which is PBE0 with its share of exact exchange set once to the inverse of the layer's electronic permittivity in r²SCAN. r²SCAN adds the shifts from a finer k-mesh and from spin–orbit coupling. The potentials at the atoms of an r²SCAN superlattice line up the two layers, whose middles are held while the interfaces relax, and the barriers are the mean of its two interfaces'."}, "check_against_measurements": {"summary": "The barrier for electrons was compared with 10 measured junctions of β-(Al,Ga)₂O₃ on β-Ga₂O₃ (Bhuiyan et al., 2020, 2021 and 2023; Wakabayashi et al., 2018), each a valence offset from photoemission plus measured gaps, with up to 52% Al, which was rounded to eighths. Its mean error was 0.07 eV in a value and 0.12 eV in a change between two junctions, but nine of the ten come from one laboratory and are uncertain by 0.15 to 0.2 eV, and four are on (100), which isn't offered here since its calculated value depends by up to 0.2 eV on where the alloy's cell is cut. The barrier for holes, on which the type of alignment rests, failed its check, and the face's effect, alloys with In or more Al, other substrates and the gaps are unchecked.", "properties": {"barrier for electrons": {"bar": "met", "least_change_taken_as_resolved": "0.2 eV"}}, "failed": {"barrier for holes": "an error in a change of 0.133 eV, against a bar of 0.06 and 0.125 for predicting no change"}}, "warnings": "An alloy is one small ordered cell, the interfaces are undoped, and the atoms don't vibrate. Whether a layer could be grown, or would relax its strain, separate or take another structure, is untested.", "definitions": "The barrier for electrons is the second layer's conduction edge less the first's, and that for holes is the first's valence edge less the second's. Of the four methods, the last is the result, and the only one that the check against measurements speaks of. The substrate only sets the lattice in the plane. Strain is positive under tension, against a lattice that in an alloy is interpolated linearly between calculated ones.", "barriers_from_the_first_layer_into_the_second_eV": {"r²SCAN": {"electrons": 0.332, "holes": -0.108}, "HSE06": {"electrons": 0.371, "holes": -0.096}, "dielectric-dependent hybrid": {"electrons": 0.371, "holes": -0.117}, "that hybrid with spin–orbit coupling": {"electrons": 0.37, "holes": -0.117}}, "calculated_alignment": "staggered (type II)", "layers": [{"material": "β-Al₁.₂₅In₀.₂₅Ga₀.₅O₃", "is_an_ordered_model_of_an_alloy": true, "strains_along_the_cell_vectors_in_the_plane_percent": [0.0, 0.0], "principal_strains_in_the_plane_percent": [-0.0, 0.0], "strain_along_the_growth_percent": -0.13, "mean_bonds_A": {"In–O": 2.125, "Al–O": 1.948, "Al–O in tetrahedra": 1.781, "Ga–O in tetrahedra": 1.836}, "electronic_permittivity_r2scan": 3.3, "share_of_exact_exchange": 0.303, "orbitals_of_the_edges_r2scan": {"valence": {"O 2p": 0.978, "Al 3p": 0.013}, "conduction": {"O 2s": 0.278, "O 2p": 0.116, "In 5s": 0.177, "In 5p": 0.007, "Al 3s": 0.151, "Al 3p": 0.015, "Ga 4s": 0.252}}, "gap_eV": {"r²SCAN": 3.652, "HSE06": 4.751, "dielectric-dependent hybrid": 6.031, "that hybrid with spin–orbit coupling": 6.031}, "structure_before_relaxing_A": {"symbols": ["O", "O", "O", "O", "O", "O", "O", "O", "O", "O", "O", "O", "In", "Al", "Al", "Al", "Al", "Al", "Ga", "Ga"], "cell": [[5.743, 0.0, 0.0], [-2.832424, 11.822437, 0.0], [0.0, 0.0, 3.005]], "positions": [[0.16438, 1.950702, 0.0], [2.7433, 2.045282, 0.0], [0.071068, 5.863929, 0.0], [2.839507, 5.958508, 0.0], [0.167276, 9.777156, 0.0], [2.746196, 9.871735, 0.0], [4.255719, 0.04729, 1.5025], [1.583488, 3.865937, 1.5025], [4.162408, 3.960516, 1.5025], [-1.251832, 7.861921, 1.5025], [1.327087, 7.9565, 1.5025], [-1.345144, 11.775147, 1.5025], [2.976674, 4.019629, 0.0], [-0.066098, 7.802809, 0.0], [1.350114, 1.89159, 1.5025], [1.560461, 9.930847, 1.5025], [4.310767, 1.064019, 0.0], [-1.400191, 10.758418, 0.0], [0.016021, 4.847199, 1.5025], [2.894555, 6.975238, 1.5025]]}, "structure_after_relaxing_A": {"symbols": ["O", "O", "O", "O", "O", "O", "O", "O", "O", "O", "O", "O", "In", "Al", "Al", "Al", "Al", "Al", "Ga", "Ga"], "cell": [[5.743, 0.0, 0.0], [-2.832424, 11.822437, 0.0], [0.0, 0.0, 3.001196]], "positions": [[0.130409, 1.702246, 0.0], [2.687288, 1.820152, 0.0], [0.13884, 6.031019, 0.0], [2.88595, 6.128973, 0.0], [0.145199, 9.82562, 0.0], [2.712962, 9.940873, 0.0], [4.229089, 0.012692, 1.500598], [1.436235, 3.706821, 1.500598], [4.357762, 3.91018, 1.500598], [-1.152271, 7.953292, 1.500598], [1.322707, 8.097132, 1.500598], [-1.391323, 11.657063, 1.500598], [2.949763, 3.999248, 0.0], [-0.001944, 7.915882, 0.0], [1.277611, 1.702987, 1.500598], [1.529037, 9.999212, 1.500598], [4.270187, 0.948864, 0.0], [-1.432675, 10.725604, 0.0], [0.06874, 4.96871, 1.500598], [2.94219, 7.177803, 1.500598]]}}, {"material": "β-AlGaO₃", "is_an_ordered_model_of_an_alloy": true, "strains_along_the_cell_vectors_in_the_plane_percent": [0.51, 1.05], "principal_strains_in_the_plane_percent": [0.38, 1.37], "strain_along_the_growth_percent": -1.22, "mean_bonds_A": {"Al–O": 1.934, "Ga–O in tetrahedra": 1.846}, "electronic_permittivity_r2scan": 3.35, "share_of_exact_exchange": 0.299, "orbitals_of_the_edges_r2scan": {"valence": {"O 2p": 0.98, "Ga 4p": 0.007}, "conduction": {"O 2s": 0.306, "O 2p": 0.06, "Al 3s": 0.197, "Ga 4s": 0.425, "Ga 4p": 0.012}}, "gap_eV": {"r²SCAN": 3.877, "HSE06": 5.026, "dielectric-dependent hybrid": 6.284, "that hybrid with spin–orbit coupling": 6.285}, "structure_before_relaxing_A": {"symbols": ["O", "O", "O", "O", "O", "O", "O", "O", "O", "O", "O", "O", "Al", "Al", "Al", "Al", "Ga", "Ga", "Ga", "Ga"], "cell": [[5.743, 0.0, 0.0], [-2.832424, 11.822437, 0.0], [0.0, 0.0, 2.958497]], "positions": [[0.16438, 1.950702, 0.0], [2.7433, 2.045282, 0.0], [0.071068, 5.863929, 0.0], [2.839507, 5.958508, 0.0], [0.167276, 9.777156, 0.0], [2.746196, 9.871735, 0.0], [4.255719, 0.04729, 1.479249], [1.583488, 3.865937, 1.479249], [4.162408, 3.960516, 1.479249], [-1.251832, 7.861921, 1.479249], [1.327087, 7.9565, 1.479249], [-1.345144, 11.775147, 1.479249], [2.976674, 4.019629, 0.0], [-0.066098, 7.802809, 0.0], [1.350114, 1.89159, 1.479249], [1.560461, 9.930847, 1.479249], [4.310767, 1.064019, 0.0], [-1.400191, 10.758418, 0.0], [0.016021, 4.847199, 1.479249], [2.894555, 6.975238, 1.479249]]}, "structure_after_relaxing_A": {"symbols": ["O", "O", "O", "O", "O", "O", "O", "O", "O", "O", "O", "O", "Al", "Al", "Al", "Al", "Ga", "Ga", "Ga", "Ga"], "cell": [[5.743, 0.0, 0.0], [-2.832424, 11.822437, 0.0], [0.0, 0.0, 2.937623]], "positions": [[0.20458, 1.935684, -0.0], [2.735243, 2.075881, -0.0], [0.071371, 5.933599, -0.0], [2.839205, 5.888838, -0.0], [0.175333, 9.746556, -0.0], [2.705996, 9.886754, -0.0], [4.255417, -0.022381, 1.468811], [1.591545, 3.835338, 1.468811], [4.122208, 3.975535, 1.468811], [-1.211632, 7.846902, 1.468811], [1.31903, 7.987099, 1.468811], [-1.344841, 11.844818, 1.468811], [2.946592, 4.018807, -0.0], [-0.036017, 7.80363, -0.0], [1.380195, 1.892412, 1.468811], [1.53038, 9.930025, 1.468811], [4.324507, 1.071865, -0.0], [-1.413931, 10.750572, -0.0], [0.002281, 4.839354, 1.468811], [2.908295, 6.983084, 1.468811]]}}], "superlattice": {"thicknesses_A": {"β-Al₁.₂₅In₀.₂₅Ga₀.₅O₃": 10.5, "β-AlGaO₃": 10.3}, "atoms_held": [2, 5, 9, 12, 16, 19, 22, 25, 29, 32, 36, 39, 44, 47, 50, 53, 58, 61, 64, 67, 71, 74, 78, 81, 85, 88, 93, 96, 100, 103, 107, 110, 113, 116, 121, 124, 127, 130, 135, 138], "structure_before_relaxing_A": {"symbols": ["O", "O", "O", "O", "O", "O", "O", "O", "O", "O", "O", "O", "O", "O", "O", "O", "O", "O", "O", "O", "O", "O", "O", "O", "O", "O", "O", "O", "O", "O", "O", "O", "O", "O", "O", "O", "O", "O", "O", "O", "O", "O", "In", "In", "In", "In", "Al", "Al", "Al", "Al", "Al", "Al", "Al", "Al", "Al", "Al", "Al", "Al", "Al", "Al", "Al", "Al", "Al", "Ga", "Ga", "Ga", "Ga", "Ga", "Ga", "Ga", "O", "O", "O", "O", "O", "O", "O", "O", "O", "O", "O", "O", "O", "O", "O", "O", "O", "O", "O", "O", "O", "O", "O", "O", "O", "O", "O", "O", "O", "O", "O", "O", "O", "O", "O", "O", "O", "O", "O", "O", "O", "O", "Al", "Al", "Al", "Al", "Al", "Al", "Al", "Al", "Al", "Al", "Al", "Al", "Al", "Al", "Ga", "Ga", "Ga", "Ga", "Ga", "Ga", "Ga", "Ga", "Ga", "Ga", "Ga", "Ga", "Ga", "Ga"], "cell": [[5.743, 0.0, 0.0], [-2.832424, 11.822437, 0.0], [0.0, 0.0, 20.785866]], "positions": [[0.130409, 1.702246, 0.0], [0.130409, 1.702246, 3.001196], [0.130409, 1.702246, 6.002392], [0.130409, 1.702246, 9.003588], [2.687288, 1.820152, 3.001196], [2.687288, 1.820152, 6.002392], [2.687288, 1.820152, 9.003588], [0.13884, 6.031019, 0.0], [0.13884, 6.031019, 3.001196], [0.13884, 6.031019, 6.002392], [0.13884, 6.031019, 9.003588], [2.88595, 6.128973, 3.001196], [2.88595, 6.128973, 6.002392], [2.88595, 6.128973, 9.003588], [0.145199, 9.82562, 0.0], [0.145199, 9.82562, 3.001196], [0.145199, 9.82562, 6.002392], [0.145199, 9.82562, 9.003588], [2.712962, 9.940873, 3.001196], [2.712962, 9.940873, 6.002392], [2.712962, 9.940873, 9.003588], [4.229089, 0.012692, 1.500598], [4.229089, 0.012692, 4.501794], [4.229089, 0.012692, 7.50299], [1.436235, 3.706821, 1.500598], [1.436235, 3.706821, 4.501794], [1.436235, 3.706821, 7.50299], [1.436235, 3.706821, 10.504186], [4.357762, 3.91018, 1.500598], [4.357762, 3.91018, 4.501794], [4.357762, 3.91018, 7.50299], [-1.152271, 7.953292, 1.500598], [-1.152271, 7.953292, 4.501794], [-1.152271, 7.953292, 7.50299], [-1.152271, 7.953292, 10.504186], [1.322707, 8.097132, 1.500598], [1.322707, 8.097132, 4.501794], [1.322707, 8.097132, 7.50299], [-1.391323, 11.657063, 1.500598], [-1.391323, 11.657063, 4.501794], [-1.391323, 11.657063, 7.50299], [-1.391323, 11.657063, 10.504186], [2.949763, 3.999248, 0.0], [2.949763, 3.999248, 3.001196], [2.949763, 3.999248, 6.002392], [2.949763, 3.999248, 9.003588], [-0.001944, 7.915882, 3.001196], [-0.001944, 7.915882, 6.002392], [-0.001944, 7.915882, 9.003588], [1.277611, 1.702987, 1.500598], [1.277611, 1.702987, 4.501794], [1.277611, 1.702987, 7.50299], [1.529037, 9.999212, 1.500598], [1.529037, 9.999212, 4.501794], [1.529037, 9.999212, 7.50299], [1.529037, 9.999212, 10.504186], [4.270187, 0.948864, 0.0], [4.270187, 0.948864, 3.001196], [4.270187, 0.948864, 6.002392], [4.270187, 0.948864, 9.003588], [-1.432675, 10.725604, 3.001196], [-1.432675, 10.725604, 6.002392], [-1.432675, 10.725604, 9.003588], [0.06874, 4.96871, 1.500598], [0.06874, 4.96871, 4.501794], [0.06874, 4.96871, 7.50299], [2.94219, 7.177803, 1.500598], [2.94219, 7.177803, 4.501794], [2.94219, 7.177803, 7.50299], [2.94219, 7.177803, 10.504186], [0.20458, 1.935684, 11.972998], [0.20458, 1.935684, 14.910621], [0.20458, 1.935684, 17.848244], [2.735243, 2.075881, 11.972998], [2.735243, 2.075881, 14.910621], [2.735243, 2.075881, 17.848244], [2.735243, 2.075881, 0.0], [0.071371, 5.933599, 11.972998], [0.071371, 5.933599, 14.910621], [0.071371, 5.933599, 17.848244], [2.839205, 5.888838, 11.972998], [2.839205, 5.888838, 14.910621], [2.839205, 5.888838, 17.848244], [2.839205, 5.888838, 0.0], [0.175333, 9.746556, 11.972998], [0.175333, 9.746556, 14.910621], [0.175333, 9.746556, 17.848244], [2.705996, 9.886754, 11.972998], [2.705996, 9.886754, 14.910621], [2.705996, 9.886754, 17.848244], [2.705996, 9.886754, 0.0], [1.422993, 11.800056, 10.504186], [1.422993, 11.800056, 13.441809], [1.422993, 11.800056, 16.379432], [1.422993, 11.800056, 19.317055], [1.591545, 3.835338, 13.441809], [1.591545, 3.835338, 16.379432], [1.591545, 3.835338, 19.317055], [4.122208, 3.975535, 10.504186], [4.122208, 3.975535, 13.441809], [4.122208, 3.975535, 16.379432], [4.122208, 3.975535, 19.317055], [-1.211632, 7.846902, 13.441809], [-1.211632, 7.846902, 16.379432], [-1.211632, 7.846902, 19.317055], [1.31903, 7.987099, 10.504186], [1.31903, 7.987099, 13.441809], [1.31903, 7.987099, 16.379432], [1.31903, 7.987099, 19.317055], [1.487583, 0.022381, 13.441809], [1.487583, 0.022381, 16.379432], [1.487583, 0.022381, 19.317055], [2.946592, 4.018807, 11.972998], [2.946592, 4.018807, 14.910621], [2.946592, 4.018807, 17.848244], [-0.036017, 7.80363, 11.972998], [-0.036017, 7.80363, 14.910621], [-0.036017, 7.80363, 17.848244], [-0.036017, 7.80363, 0.0], [1.380195, 1.892412, 10.504186], [1.380195, 1.892412, 13.441809], [1.380195, 1.892412, 16.379432], [1.380195, 1.892412, 19.317055], [1.53038, 9.930025, 13.441809], [1.53038, 9.930025, 16.379432], [1.53038, 9.930025, 19.317055], [4.324507, 1.071865, 11.972998], [4.324507, 1.071865, 14.910621], [4.324507, 1.071865, 17.848244], [-1.413931, 10.750572, 11.972998], [-1.413931, 10.750572, 14.910621], [-1.413931, 10.750572, 17.848244], [-1.413931, 10.750572, 0.0], [0.002281, 4.839354, 10.504186], [0.002281, 4.839354, 13.441809], [0.002281, 4.839354, 16.379432], [0.002281, 4.839354, 19.317055], [2.908295, 6.983084, 13.441809], [2.908295, 6.983084, 16.379432], [2.908295, 6.983084, 19.317055]]}, "structure_after_relaxing_A": {"symbols": ["O", "O", "O", "O", "O", "O", "O", "O", "O", "O", "O", "O", "O", "O", "O", "O", "O", "O", "O", "O", "O", "O", "O", "O", "O", "O", "O", "O", "O", "O", "O", "O", "O", "O", "O", "O", "O", "O", "O", "O", "O", "O", "In", "In", "In", "In", "Al", "Al", "Al", "Al", "Al", "Al", "Al", "Al", "Al", "Al", "Al", "Al", "Al", "Al", "Al", "Al", "Al", "Ga", "Ga", "Ga", "Ga", "Ga", "Ga", "Ga", "O", "O", "O", "O", "O", "O", "O", "O", "O", "O", "O", "O", "O", "O", "O", "O", "O", "O", "O", "O", "O", "O", "O", "O", "O", "O", "O", "O", "O", "O", "O", "O", "O", "O", "O", "O", "O", "O", "O", "O", "O", "O", "Al", "Al", "Al", "Al", "Al", "Al", "Al", "Al", "Al", "Al", "Al", "Al", "Al", "Al", "Ga", "Ga", "Ga", "Ga", "Ga", "Ga", "Ga", "Ga", "Ga", "Ga", "Ga", "Ga", "Ga", "Ga"], "cell": [[5.743, 0.0, 0.0], [-2.832424, 11.822437, 0.0], [0.0, 0.0, 20.785866]], "positions": [[0.132282, 1.781577, 0.020828], [0.120862, 1.731991, 3.017778], [0.130409, 1.702246, 6.002392], [0.1306, 1.780796, 8.996599], [2.688846, 1.833812, 3.019083], [2.687288, 1.820152, 6.002392], [2.70537, 1.855578, 8.999969], [0.101102, 5.972491, -0.004565], [0.137774, 6.021911, 3.002966], [0.13884, 6.031019, 6.002392], [0.097594, 5.973802, 9.021939], [2.890681, 6.12469, 3.013477], [2.88595, 6.128973, 6.002392], [2.863917, 6.112734, 8.966373], [0.183622, 9.776658, 0.013209], [0.145495, 9.823972, 3.001968], [0.145199, 9.82562, 6.002392], [0.137108, 9.802085, 9.009117], [2.715706, 9.928008, 3.009783], [2.712962, 9.940873, 6.002392], [2.722835, 9.929574, 8.983516], [4.240398, 0.01212, 1.52009], [4.229089, 0.012692, 4.501794], [4.23395, 0.012762, 7.499792], [1.459519, 3.71359, 1.492733], [1.436235, 3.706821, 4.501794], [1.456732, 3.711454, 7.519364], [1.522397, 3.774926, 10.616732], [4.366407, 3.888964, 1.485276], [4.357762, 3.91018, 4.501794], [4.354884, 3.900626, 7.52224], [-1.14886, 7.942189, 1.512777], [-1.152271, 7.953292, 4.501794], [-1.150827, 7.943852, 7.500959], [-1.187997, 7.897658, 10.496201], [1.311834, 8.072644, 1.530835], [1.322707, 8.097132, 4.501794], [1.314928, 8.089264, 7.497942], [-1.389399, 11.715637, 1.574558], [-1.391323, 11.657063, 4.501794], [-1.389503, 11.67365, 7.494676], [-1.370656, 11.746033, 10.422404], [2.984524, 4.017711, -0.039422], [2.960035, 4.00643, 2.993827], [2.949763, 3.999248, 6.002392], [2.981653, 4.017653, 9.059673], [0.001715, 7.903747, 3.005619], [-0.001944, 7.915882, 6.002392], [-0.01837, 7.87295, 9.009781], [1.280406, 1.749222, 1.528014], [1.277611, 1.702987, 4.501794], [1.286122, 1.729396, 7.49181], [1.517301, 9.984229, 1.526148], [1.529037, 9.999212, 4.501794], [1.528267, 9.991036, 7.500425], [1.52583, 9.962975, 10.467328], [4.288392, 0.976647, 0.043172], [4.269322, 0.961745, 3.013412], [4.270187, 0.948864, 6.002392], [4.288179, 0.975341, 8.977339], [-1.43376, 10.71648, 3.020418], [-1.432675, 10.725604, 6.002392], [-1.427494, 10.72788, 8.980644], [0.078179, 4.949312, 1.512367], [0.06874, 4.96871, 4.501794], [0.075358, 4.953407, 7.496873], [2.941468, 7.18667, 1.522496], [2.94219, 7.177803, 4.501794], [2.93914, 7.183044, 7.494869], [2.919045, 7.07648, 10.513164], [0.210297, 1.844867, 11.963756], [0.20458, 1.935684, 14.910621], [0.202672, 1.872314, 17.841359], [2.7259, 2.042022, 11.977606], [2.735243, 2.075881, 14.910621], [2.726239, 2.050307, 17.840653], [2.706336, 1.856471, 0.021755], [0.095226, 5.986377, 11.990947], [0.071371, 5.933599, 14.910621], [0.097879, 5.980187, 17.818338], [2.838171, 5.908094, 11.94183], [2.839205, 5.888838, 14.910621], [2.841364, 5.908037, 17.874454], [2.866184, 6.111121, 0.056837], [0.177541, 9.763389, 11.976238], [0.175333, 9.746556, 14.910621], [0.179527, 9.761223, 17.835404], [2.690467, 9.891708, 11.952671], [2.705996, 9.886754, 14.910621], [2.697053, 9.882167, 17.856652], [2.687734, 9.877684, 0.038301], [1.408462, 11.813991, 10.435496], [1.421369, 11.798065, 13.438508], [1.422993, 11.800056, 16.379432], [1.418908, 11.808987, 19.374441], [1.585219, 3.833334, 13.447102], [1.591545, 3.835338, 16.379432], [1.524297, 3.780674, 19.196477], [4.235476, 3.946954, 10.714751], [4.121963, 3.986468, 13.474885], [4.122208, 3.975535, 16.379432], [4.239725, 3.944669, 19.105495], [-1.217011, 7.857251, 13.44164], [-1.211632, 7.846902, 16.379432], [-1.184396, 7.897698, 19.316048], [1.315997, 8.040354, 10.477688], [1.322307, 7.996441, 13.440757], [1.31903, 7.987099, 16.379432], [1.314899, 8.027088, 19.319184], [1.490746, 0.000954, 13.430598], [1.487583, 0.022381, 16.379432], [1.469745, -0.03739, 19.327404], [2.936923, 3.999881, 12.036981], [2.946592, 4.018807, 14.910621], [2.939516, 4.00384, 17.78986], [-0.029428, 7.84478, 11.978084], [-0.036017, 7.80363, 14.910621], [-0.024479, 7.834732, 17.837042], [-0.012437, 7.861126, 0.009498], [1.329753, 1.792386, 10.469088], [1.37542, 1.863785, 13.433213], [1.380195, 1.892412, 16.379432], [1.328611, 1.812411, 19.329833], [1.528858, 9.938235, 13.439906], [1.53038, 9.930025, 16.379432], [1.522576, 9.955336, 19.331073], [4.30722, 1.042729, 11.945962], [4.324507, 1.071865, 14.910621], [4.308749, 1.051154, 17.868294], [-1.423945, 10.73956, 11.951165], [-1.413931, 10.750572, 14.910621], [-1.421674, 10.738608, 17.837359], [-1.428668, 10.728322, 0.035389], [0.036718, 4.899118, 10.528015], [-0.000802, 4.852442, 13.435435], [0.002281, 4.839354, 16.379432], [0.03671, 4.898617, 19.278891], [2.906618, 6.983055, 13.436185], [2.908295, 6.983084, 16.379432], [2.923194, 7.078294, 19.297943]]}}, "run_times": ["r²SCAN relaxation of a strained layer in the DFT code, 2 runs (20 atoms): 18 to 31 s each on 16 vCPUs (AMD EPYC).", "r²SCAN bands and permittivity of a strained layer in the DFT code, 2 runs (20 atoms): 48 to 119 s each on 16 vCPUs (AMD EPYC, Intel Xeon).", "r²SCAN, HSE06, dielectric-dependent hybrid and spin–orbit levels of a strained layer in the DFT code, 2 runs (20 atoms): 44 to 102 s each on 16 vCPUs (AMD EPYC, Intel Xeon).", "r²SCAN relaxation of the superlattice (140 atoms): 87 s on 16 vCPUs (AMD EPYC)."]}